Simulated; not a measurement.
{"material": "I4₁/amd Sn(110) on Fm-3m HfN(100)", "family": "joints between two conductors", "design": {"substrate": "HfN", "film": "Sn", "fit": 1}, "method": "One abrupt interface between two stoichiometric slabs in vacuum, at 0 K, with the film strained to the substrate. Indices are on the axes of each space group's standard setting. Each crystal was relaxed beforehand in r²SCAN+rVV10 in VASP. The learned potential PET-MAD ranked its faces and endings, and with D3 chose the arrangement, and but for magnetic metals and some other magnets set the film's thinning and inner displacements and each slab's far face, which DFT holds as they are. r²SCAN+rVV10 in our DFT code (PAW, 480 eV, dipole correction) relaxed up to 6 Å on each side of the interface, and the same atoms of each slab alone, for up to three pairs of endings. The values are those of the pair with the highest work of separation less the cost of its two cuts, which is the potential's less what the bare slabs gain in DFT.", "check_against_measurements": {"summary": "The works were compared with published values for 30 pairs. The 6 pairs of solid elements, whose values rest on estimated surface energies, were 0.27 J/m² off (root mean square), but the 24 of a metal on a carbide, nitride or boride, mostly measured as liquid drops and then raised by 28% (the median by which the solid metals' calculated surface energies exceed their liquids' measured surface tensions), were 1.3 J/m² too high on average, and their differences hardly beat predicting none (1.15 against 1.26 J/m²). The work functions of 41 faces, nearly all of elements, were 0.31 eV off, and 0.11 eV too low on average. Works between other compounds, and the distance, are unchecked. About a fifth of the library was added after this comparison: most of its magnets, ordered alloys and semimetals, every crystal of over 24 atoms, and those with Pr, Nd or a noble gas.", "properties": {"work of separation": {"bar": "missed, with an error in a change of 1.18 J/m², against a bar of 0.45 and 1.44 for predicting no change", "least_change_taken_as_resolved": "1.45 J/m²"}, "contact potential": {"bar": "missed, with an error in a change of 0.41 eV, against a bar of 0.30 and 0.82 for predicting no change", "least_change_taken_as_resolved": "0.45 eV"}}}, "warnings": ["Nothing tests how far the two crystals would react in time, or whether this interface could be grown. Other faces, endings or oxygen contents can give very different values."], "substrate": {"formula": "HfN", "space_group": "Fm-3m", "lattice_lengths_A": [4.514, 4.514, 4.514], "face": "(100)", "cells_in_the_ending": 1, "outer_planes_before_relaxing": "HfN, HfN at 2.3 Å", "on_the_relaxed_bare_face": "each element's outermost atom lies at a depth of 0.0 Å for N and 0.2 Å for Hf", "bare_work_function_eV": 2.2}, "film": {"formula": "Sn", "space_group": "I4_1/amd", "lattice_lengths_A": [5.836, 5.836, 3.185], "face": "(110)", "cells_in_the_ending": 1, "outer_planes_before_relaxing": "Sn, Sn at 2.1 Å", "note": "The lattice lengths are the unstrained crystal's, and the bare levels the strained film's.", "bare_work_function_eV": 4.54}, "fit": "4 cells of Sn(110) on 5 of HfN(100), with [001] along [011], in 50.9 Å² and 84 atoms; the film is strained by +0.2% and −3.3% in the plane and +1.5% along its normal", "values": {"work_of_separation_J_per_m2": 1.6, "shortest_distance_across_A": 2.72, "contact_potential_eV": 2.34}, "standard_errors": {}, "definitions": {"work_of_separation_J_per_m2": "The energy to part the interface into two relaxed slabs, with the film still strained.", "shortest_distance_across_A": "The shortest distance between an atom of the substrate and one of the film.", "contact_potential_eV": "The film's work function less the substrate's, on the bare faces that join."}, "search": ["the learned potential PET-MAD, with D3's dispersion, relaxed 32 placings, and has a work of separation of 1.34 J/m² for this one", "HfN ends, before relaxing and in one cell of its face, in HfN, HfN at 2.3 Å", "Sn ends, before relaxing and in one cell of its face, in Sn, Sn at 2.1 Å"], "other_endings": [], "bonding": "shortest distance across 2.72 Å (Sn–N, the film's atom first); contacts within 1.17 times their covalent radii and 0.7 Å of both atoms' shortest: Sn–Hf 15.7 per nm² at 3.02–3.41 Å", "structure": {"cell_A": [[3.192, 0.0, 0.0], [0.0, 15.96, 0.0], [0.0, 0.0, 38.4]], "symbols": "Hf N Hf N Hf N Hf N Hf N Hf N Hf N Hf N Hf N Hf N Hf N Hf N Hf N Hf N Hf N Hf N Hf N Hf N Hf N Hf N Hf N Hf N Hf N Hf N Hf N Hf N Hf N Hf N Hf N Hf N Sn Sn Sn Sn Sn Sn Sn Sn Sn Sn Sn Sn Sn Sn Sn Sn Sn Sn Sn Sn Sn Sn Sn Sn", "substrate_atoms": 60, "positions_from_the_learned_potential_A": [[1.6, 1.6, 7.08], [0.01, 15.96, 6.88], [0.0, 15.96, 9.24], [1.6, 1.6, 9.22], [1.6, 1.6, 11.49], [0.0, 0.0, 11.49], [3.19, 0.0, 13.77], [1.6, 1.59, 13.73], [1.59, 1.58, 16.0], [3.19, 0.0, 16.13], [3.18, 15.96, 18.42], [1.6, 1.63, 18.23], [1.6, 4.79, 7.08], [0.01, 3.19, 6.88], [0.0, 3.19, 9.24], [1.6, 4.79, 9.22], [1.6, 4.79, 11.49], [0.0, 3.19, 11.49], [3.19, 3.19, 13.76], [1.6, 4.78, 13.71], [1.59, 4.8, 15.97], [0.0, 3.2, 16.08], [3.19, 3.21, 18.29], [1.6, 4.82, 18.18], [1.6, 7.98, 7.08], [0.01, 6.38, 6.88], [0.0, 6.38, 9.24], [1.6, 7.98, 9.22], [1.6, 7.98, 11.49], [0.0, 6.38, 11.49], [3.19, 6.38, 13.75], [1.6, 7.98, 13.7], [1.59, 7.98, 15.95], [0.0, 6.39, 16.09], [3.19, 6.38, 18.35], [1.6, 7.98, 18.11], [1.6, 11.17, 7.08], [0.01, 9.58, 6.88], [0.0, 9.57, 9.24], [1.6, 11.17, 9.22], [1.6, 11.17, 11.49], [0.0, 9.58, 11.49], [3.19, 9.58, 13.75], [1.6, 11.18, 13.71], [1.59, 11.17, 15.97], [3.19, 9.57, 16.09], [3.19, 9.58, 18.34], [1.59, 11.14, 18.18], [1.6, 14.36, 7.08], [0.01, 12.77, 6.88], [0.0, 12.77, 9.24], [1.6, 14.36, 9.22], [1.6, 14.36, 11.49], [0.0, 12.77, 11.49], [3.19, 12.78, 13.76], [1.6, 14.37, 13.73], [1.59, 14.38, 16.0], [3.19, 12.77, 16.08], [0.01, 12.75, 18.29], [1.59, 14.34, 18.22], [0.74, 5.99, 31.52], [3.13, 4.0, 29.48], [2.33, 6.0, 27.34], [1.43, 4.06, 25.26], [0.72, 6.03, 23.09], [0.18, 3.85, 21.23], [0.74, 13.97, 31.52], [3.13, 11.98, 29.48], [2.33, 13.98, 27.34], [1.63, 11.92, 25.26], [1.0, 13.96, 23.16], [2.92, 12.13, 21.23], [2.34, 9.98, 31.52], [1.53, 7.99, 29.48], [0.74, 9.99, 27.34], [3.11, 8.0, 25.26], [2.28, 9.95, 23.07], [1.58, 7.96, 20.75], [2.34, 2.0, 31.52], [1.53, 0.01, 29.48], [0.74, 2.01, 27.34], [3.12, 0.01, 25.26], [2.05, 2.02, 23.16], [1.54, 0.0, 21.14]], "relaxed_positions_A": [[1.6, 1.6, 7.08], [0.01, 15.96, 6.88], [0.0, 15.96, 9.24], [1.6, 1.6, 9.22], [1.6, 1.6, 11.49], [0.0, 0.0, 11.49], [3.19, 0.0, 13.79], [1.6, 1.59, 13.71], [1.59, 1.59, 15.99], [3.19, 0.0, 16.13], [3.18, 15.96, 18.4], [1.6, 1.63, 18.21], [1.6, 4.79, 7.08], [0.01, 3.19, 6.88], [0.0, 3.19, 9.24], [1.6, 4.79, 9.22], [1.6, 4.79, 11.49], [0.0, 3.19, 11.49], [3.19, 3.19, 13.79], [1.6, 4.79, 13.7], [1.6, 4.8, 15.97], [0.0, 3.2, 16.09], [3.19, 3.21, 18.29], [1.59, 4.81, 18.17], [1.6, 7.98, 7.08], [0.01, 6.38, 6.88], [0.0, 6.38, 9.24], [1.6, 7.98, 9.22], [1.6, 7.98, 11.49], [0.0, 6.38, 11.49], [3.19, 6.38, 13.77], [1.6, 7.98, 13.7], [1.59, 7.98, 15.97], [-0.0, 6.39, 16.1], [3.18, 6.38, 18.36], [1.6, 7.99, 18.11], [1.6, 11.17, 7.08], [0.01, 9.58, 6.88], [0.0, 9.57, 9.24], [1.6, 11.17, 9.22], [1.6, 11.17, 11.49], [0.0, 9.58, 11.49], [3.19, 9.58, 13.77], [1.59, 11.17, 13.7], [1.59, 11.17, 15.97], [3.19, 9.58, 16.1], [3.2, 9.58, 18.35], [1.59, 11.15, 18.17], [1.6, 14.36, 7.08], [0.01, 12.77, 6.88], [0.0, 12.77, 9.24], [1.6, 14.36, 9.22], [1.6, 14.36, 11.49], [0.0, 12.77, 11.49], [3.19, 12.77, 13.79], [1.6, 14.37, 13.71], [1.59, 14.37, 15.99], [3.19, 12.77, 16.08], [0.0, 12.75, 18.29], [1.59, 14.33, 18.21], [0.74, 5.99, 31.53], [3.13, 4.0, 29.49], [2.33, 5.99, 27.35], [1.46, 4.03, 25.26], [0.78, 6.03, 23.14], [0.12, 3.92, 21.22], [0.74, 13.97, 31.53], [3.13, 11.98, 29.49], [2.33, 13.97, 27.35], [1.6, 11.94, 25.25], [0.9, 13.95, 23.15], [2.99, 12.04, 21.22], [2.34, 9.98, 31.53], [1.53, 7.99, 29.49], [0.73, 9.98, 27.35], [3.12, 7.99, 25.27], [2.25, 9.93, 23.11], [1.54, 7.95, 20.83], [2.34, 2.0, 31.53], [1.53, 0.01, 29.49], [0.73, 2.0, 27.35], [3.13, 0.01, 25.23], [2.16, 2.02, 23.15], [1.55, 0.0, 21.14]], "largest_force_eV_per_A": 0.037}, "run_times": ["structure search with the learned potential PET-MAD and D3 (84 atoms): 72 s on 16 vCPUs (Intel Xeon).", "r²SCAN+rVV10 relaxation of a slab in our DFT code, 3 runs (24 to 84 atoms): 25 to 639 s each on 16 vCPUs (AMD EPYC).", "r²SCAN+rVV10 single point of a slab in our DFT code, 3 runs (24 to 84 atoms): 25 to 158 s each on 16 vCPUs (AMD EPYC)."]}